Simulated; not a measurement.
{"formula": "Sr8Rh2Pd", "space_group": "P-1", "property": "orbital make-up of the electronic states", "method": {"name": "r²SCAN, with Löwdin's projections of the states", "program": "our DFT code", "known_error": "In our tests on 61 crystals, our DFT code and VASP agreed within 0.05 eV on a centre and 1 point on a share nine times in ten, but another choice of orbitals often changes a share by 10 to 60% of itself, and typically moves a centre by 0.1 eV, or by 0.3 for an early metal's d and 0.7 for a metal's p."}, "notes": ["Our DFT code projects the states on free atoms' orbitals, made orthogonal by Löwdin's method, and our own script averages over energy, so counts and shares are approximate.", "A shell's centre is the mean energy of the middle 80% of its filled states, over all its element's atoms, and its marks are the means around their 10% and 90% points. Its count includes its share of the bonds, so a formally empty shell has one too.", "Energies are from the Fermi level, and states are counted down to −12 eV. A shell may have gaps between its marks, so its centre is a mean and needn't be a level. Weight in a distant band can pull a mark far out, and the centre too.", "Densities of states are of both spins, and are converged to about 5%, except beside narrow peaks and in dips. Those at the Fermi level are averaged over about 0.1 eV, so beside a steep edge they take in its tail.", "The rest of the states lies in shells that aren't named, such as most elements' outer s, or in no orbital, as between the atoms. Most metals' empty p shells aren't projected on, so their neighbours' counts and shares take in part of that weight.", "The empty d shell of Sr is projected on for the shares, and not for the counts.", "The d shell of Sr is wide enough to take in part of the neighbours' states, so its weight at the Fermi level can be too high."], "caution": "The crystal's structure or ground state is in some doubt; see the notes after the results.", "values": {"filled_shells": {"Rh 4d": {"electrons_per_atom": 9.0, "centre_eV": -1.63, "lower_mark_eV": -2.4, "upper_mark_eV": -0.7}, "Pd 4d": {"electrons_per_atom": 9.8, "centre_eV": -2.87, "lower_mark_eV": -3.0, "upper_mark_eV": -2.7}}, "states_at_the_fermi_level_per_eV_per_atom": 0.56, "mean_states_per_eV_per_atom_in_ranges_from_the_fermi_level": {"−1.5 to 0 eV": 1.06, "−0.3 to 0 eV": 0.68, "0 to 0.3 eV": 0.6, "0 to 1.5 eV": 0.93}, "shares_at_the_fermi_level_percent": {"Sr 4d": 60, "Rh 4d": 13, "Pd 4d": 1, "the rest": 26}, "states_at_the_fermi_level_per_eV_per_atom_of_its_element": {"Sr 4d": 0.46, "Rh 4d": 0.41, "Pd 4d": 0.037}}, "structure": {"cell": {"a": 6.675, "b": 8.069, "c": 8.497, "alpha": 78.14, "beta": 88.51, "gamma": 81.51}, "sites": [["Sr", "2i", 0.199, 0.1911, 0.7008], ["Sr", "2i", 0.2248, 0.1593, 0.2231], ["Sr", "2i", 0.2668, 0.6592, 0.0846], ["Sr", "2i", 0.3141, 0.666, 0.5823], ["Rh", "2i", 0.1398, 0.4543, 0.3982], ["Pd", "1a", 0, 0, 0]], "relaxed_in": "r²SCAN", "starting_structure": "a calculated one from the Alexandria database"}, "ground_state": {"method": "r²SCAN", "program": "our DFT code", "energy_above_hull_meV_per_atom": 51, "magnetic_order": "ferromagnetic", "kind_of_order_is_decided_in_this_method": false}, "notes_on_the_results": {"notes": ["Within 1.5 eV of the Fermi level the density of states, per eV and atom and averaged over about 0.1 eV, is highest (2.14) at −1.40 eV. It stays above half of that from −1.93 to −1.23 eV, which reaches beyond those 1.5 eV. Within 1.5 eV of the Fermi level it is lowest (0.56) at the Fermi level.", "The remaining notes are on the crystal's structure and ground state.", "The magnetic order is undecided, since a rougher run with opposed spins, which are slight within the atomic spheres, ended near or below parallel spins and wasn't followed up. DFT often gives a metal weak moments that the real one lacks, so this one's may not be real."]}, "run_times": {"this_property": ["Our DFT code, r²SCAN single point with density of states, 2 runs (11 atoms, 150 k-points, 720-point k-mesh for the density of states, spin-polarised): 4.9 to 5.1 min each on 16 vCPUs (AMD EPYC).", "Of these, the runs added for the analysis of the shells (methods run: r²SCAN) used 82 vCPU-minutes.", "Of these, the runs added for the analysis of the Fermi level (methods run: r²SCAN) used 78 vCPU-minutes.", "A calculation may also rest on runs that weren't added for it."]}}